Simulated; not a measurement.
{"formula": "C15H10ClN3O5", "space_group": "P-1", "property": "refractive index and optical absorption", "method": {"name": "r²SCAN+rVV10 by independent particles, moved to HSE06's gap, without excitons, local fields, phonons or spin–orbit coupling", "program": "dft", "known_error": "In our tests on three crystals of molecules or rare-gas atoms the refractive index was 6 to 9% too high, partly because their relaxed cells are denser than the measured ones."}, "notes": ["Local fields, which are strong in a molecule or a molecular ion, would lower the index most along its bonds, and can halve the birefringence, though they hardly changed a carbonate's.", "The onsets rest on HSE06's gap, which is too narrow in such crystals, and leave out excitons, which lower a real edge and so take back much of that error, or reverse it. In our two tests, that gap lay 0.3 and 0.4 eV above the measured edge of absorption.", "Coordinates of k are in the reciprocal axes of the conventional cell."], "caution": "Some of these results are doubtful; see the notes after them.", "values": {"refractive_index_at_long_wavelengths": 1.91, "electronic_permittivity": 3.64, "refractive_index_at_589_nm": 2.08, "refractive_index_at_589_nm_by_polarisation": {"at 49° from b": 1.61, "at 40° from a": 2.14, "at 25° from c": 2.4}, "birefringence_at_long_wavelengths": 0.634, "birefringence_at_589_nm": 0.793, "abbe_number": null, "onset_of_direct_absorption_at_1_per_μm_eV": 2.12, "onset_above_band_gap_eV": 0.03, "onset_of_direct_absorption_at_10_per_μm_eV": 3.17, "direct_absorption_at_589_nm_per_μm": 0.75, "efficiency_of_an_ideal_solar_cell_0.5_μm_thick_by_direct_absorption_percent": 13.1}, "structure": {"cell": {"a": 4.885, "b": 9.853, "c": 14.453, "alpha": 99.6, "beta": 89.46, "gamma": 87.29}, "sites": [["C", "2i", 0.0407, 0.1867, 0.2031], ["C", "2i", 0.0852, 0.4639, 0.6353], ["C", "2i", 0.0606, 0.1523, 0.291], ["C", "2i", 0.0501, 0.6941, 0.2618], ["C", "2i", 0.1063, 0.9427, 0.679], ["C", "2i", 0.0743, 0.6413, 0.3445], ["C", "2i", 0.1379, 0.3594, 0.805], ["C", "2i", 0.1656, 0.3068, 0.8929], ["C", "2i", 0.1636, 0.8767, 0.8552], ["C", "2i", 0.1943, 0.1213, 0.4331], ["C", "2i", 0.2188, 0.8402, 0.9484], ["C", "2i", 0.2732, 0.5178, 0.7008], ["C", "2i", 0.2973, 0.4658, 0.7844], ["C", "2i", 0.3041, 0.0071, 0.7354], ["C", "2i", 0.3324, 0.9711, 0.8242], ["H", "2i", 0.0634, 0.5036, 0.5704], ["H", "2i", 0.1703, 0.2623, 0.1816], ["H", "2i", 0.1954, 0.1918, 0.0294], ["H", "2i", 0.1701, 0.1861, 0.5015], ["H", "2i", 0.1748, 0.7764, 0.2479], ["H", "2i", 0.3648, 0.31, 0.9266], ["H", "2i", 0.3979, 0.601, 0.6876], ["H", "2i", 0.371, 0.0484, 0.4314], ["H", "2i", 0.4317, 0.0814, 0.7114], ["H", "2i", 0.4842, 0.0185, 0.8717], ["O", "2i", 0.0484, 0.9547, 0.5889], ["O", "2i", 0.2258, 0.2054, 0.3623], ["O", "2i", 0.2923, 0.6532, 0.4867], ["O", "2i", 0.4167, 0.7893, 0.3928], ["O", "2i", 0.4465, 0.8483, 0.984], ["N", "2i", 0.0022, 0.7928, 0.9921], ["N", "2i", 0.0438, 0.7429, 0.0727], ["N", "2i", 0.2741, 0.6985, 0.4128], ["Cl", "2i", 0.5198, 0.5405, 0.8678]], "relaxed_in": "r²SCAN+rVV10", "starting_structure": "a measured one from the Crystallography Open Database"}, "ground_state": {"method": "r²SCAN+rVV10", "program": "dft", "energy_above_hull_meV_per_atom": 408, "magnetic_order": "none"}, "notes_on_the_results": {"notes": ["Every transition is moved up by 0.85 eV, which makes the least direct gap 2.10 eV, as in HSE06. That is also its band gap, to within 0.02 eV.", "The transition across r²SCAN+rVV10's least direct gap, at the zone-boundary point k = (0.5, 0, 0.5), is weak: its Kane energy 2|p|²/m is 0.03 eV, as a mean over polarisations. The first transition at that point whose mean Kane energy is 1 eV or more lies 1.94 eV higher.", "Some polarisation reaches 1 per μm at 2.10 eV, and each has done so by 3.15 eV. But they don't all reach it at once until 4.03 eV.", "Up to 9 eV, the mean ε₂, smoothed by 0.1 eV, has 6 peaks, of which the lowest in energy and the most prominent are 0.29 at 2.5 eV, 1.9 at 3.3 eV, 7.2 at 4.1 eV and 3.9 at 5.5 eV.", "Light of 589 nm lies above the direct gap, so the index there is the real part of a complex one, which we haven't tested and which can change fast with the wavelength. The mean index rises by 0.0584 from 656 to 486 nm, for an Abbe number of 18.4, which doesn't count, since the crystal absorbs at or near those wavelengths.", "Sunlight (AM1.5G) offers 12.7 mA/cm² above the band gap of 2.09 eV, of which a film 500 nm thick on a mirror, with no reflection at its front, absorbs 8.0. With only the radiative loss of a perfect absorber with that gap, a film's efficiency would be 13.1%.", "The remaining notes are on the crystal's structure and ground state.", "Its volume ends 7% smaller than in the measured structure from which it began. The calculation leaves out thermal and zero-point expansion.", "In our tests on crystals of molecules, so narrow a gap in r²SCAN+rVV10 was typically 25 to 40% narrower than HSE06's, which may itself be too narrow."]}, "run_times": {"this_property": ["HSE06 single point with band energies (68 atoms, 18 k-points, bands at 6 k-points): 45 s on 32 vCPUs (AMD EPYC).", "r²SCAN+rVV10 single point with independent-particle optics (68 atoms, 30 k-points, 287 bands, k·p interpolation between the k-points): 74 s on 16 vCPUs (AMD EPYC).", "r²SCAN+rVV10 single point with independent-particle optics (68 atoms, 30 k-points, 1 k-point for the optics, 82 empty bands): 44 s on 16 vCPUs (AMD EPYC).", "Together these used 55 vCPU-minutes."]}}